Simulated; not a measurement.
{"formula": "GeTe", "space_group": "R3m", "property": "a dopant's or impurity's charge states, levels and formation energy", "of": {"defect": "B on Ge's site"}, "series": ["Guests on Ge's site in GeTe (R3m)", "B on Ge's site in different crystals"], "results": {"r²SCAN+rVV10": {"method": {"name": "r²SCAN+rVV10 supercell at one k-point, searched from several starting structures in PBEsol, corrected for its size, and set against HSE06's band edges, with the energies of the states that are stable or nearly so from a larger supercell of 100 atoms at four k-points", "program": "VASP 6.6.1 for the supercells and the alignment of the band edges, and our DFT code for the host's permittivities, gap in HSE06 and competing phases, with our own scripts for the search, the relaxations and the size correction", "known_error": "As it's run here, 23 levels of single acceptors were 0.20 eV from measured ones on average, or 48% of their mean depth, and mostly too deep. It gave no value for 1 more, which may be the harder ones. For impurities of all sorts it missed our pass mark in Ge, since it lacked over a fifth of the levels and it often mistook the change from one guest to another: 29 levels were 24% of the gap off on average, and mostly too high. The tests of the method as it's run here weren't blind: the calculation, and our rules for which values count, were refined after results on those cases had been seen, though nothing was fitted to them. With earlier builds and no larger supercell, a blind test missed our pass mark on 15 acceptors, whose depths were 0.20 eV from measured ones on average (75% of the mean depth), and mostly too large. Formation energies were checked only for 8 interstitial 3d metals in Si, and were 0.43 eV (16%) from measured ones on average, and mostly too low.", "formation_energies": "They are VASP's, all shifted by under 0.01 eV, which is our DFT code's difference from it on single points at a charge of +1, each with its own elements. That is because VASP's PAW files here are lighter."}, "values": {"host_band_gap_in_HSE06_eV": 0.72, "stable_charges": [1, 0, -1], "transition_levels": [{"charges": "+1/0", "above_valence_band_eV": 0.36, "below_conduction_band_eV": 0.36}, {"charges": "0/-1", "above_valence_band_eV": 0.64, "below_conduction_band_eV": 0.08}], "formation_energy_with_fermi_level_at_valence_band_top_eV": {"+1": 1.92, "0": 2.28, "-1": 2.92}, "formation_energy_with_fermi_level_in_mid_gap_eV": 2.28, "growth_for_these_energies": {"favours_the_defect": "most", "chemical_potentials_from_elements_at_0_K_eV": {"B": 0.0, "Ge": -0.08}, "in_equilibrium_with": ["elemental B", "elemental Te"]}, "unpaired_electrons": {"+1": 0, "0": 1, "-1": 0}}, "bader_charges": {"method": "Bader's partition of r²SCAN+rVV10's density in our DFT code, on VASP's structures and spins, in units of e. They are usually much smaller than formal charges.", "by_the_cell's_charge": {"+1": {"guest": 0.01, "atom_that_it_replaces": 0.39, "nearest_neighbours": [{"element": "Te", "count": 3, "mean_charge": -0.19, "in_the_perfect_crystal": -0.39}]}, "0": {"guest": -0.05, "atom_that_it_replaces": 0.39, "nearest_neighbours": [{"element": "Te", "count": 3, "mean_charge": -0.24, "in_the_perfect_crystal": -0.39}]}, "−1": {"guest": -0.12, "atom_that_it_replaces": 0.39, "nearest_neighbours": [{"element": "Te", "count": 3, "mean_charge": -0.3, "in_the_perfect_crystal": -0.39}]}}}, "second_code": {"method": "Our DFT code repeated the stable states in r²SCAN+rVV10 as single points on VASP's structures and spins, with its own PAW files and its own energies of the elements. It then searched each for a lower electronic state, with the spin free and the atoms held. The structures, the band edges, any change in a larger supercell and any hydrogen-like estimate are taken from the first calculation, so those aren't checked.", "levels_above_valence_band": {"(+1/0)": {"VASP_eV": 0.36, "dft_eV": 0.37, "difference_as_percent_of_the_gap": 0.4}, "(0/−1)": {"VASP_eV": 0.64, "dft_eV": 0.64, "difference_as_percent_of_the_gap": -0.3}}, "formation_energy_from_the_elements_in_mid_gap": {"VASP_eV": 2.36, "dft_eV": 2.36, "difference_as_percent": 0.0}, "search_by_charge": {"+1": "It found no state more than 0.05 eV lower.", "0": "It found no state more than 0.05 eV lower.", "−1": "It found no state more than 0.05 eV lower."}}, "g0w0": {"method": "Our DFT code ran G₀W₀ from r²SCAN, without spin–orbit coupling, on the host's own cell, with a k-mesh of 6×6×6, and on the defect's closed shells, with the supercell's 50 sites and one k-point. A closed shell's quasiparticle gives the level with the atoms held, and our own code corrects that for the cell's size, taking its charge as a point. VASP's energy of the relaxation that follows is added where an electron leaves, and subtracted where one arrives. A level that takes several electrons at once is the mean of its steps. These levels weren't converged in the cell's size or checked against measurements, and a d or f level can depend strongly on the functional from which G₀W₀ starts.", "host's_gap_eV": 0.72, "levels": {"(+1/0)": {"r²SCAN+rVV10's_level_as_percent_of_HSE06's_gap": 50, "G₀W₀'s_level_above_its_valence_band_eV": 0.52, "as_percent_of_its_gap": 72, "steps": [{"from_charge": 1, "to_charge": 0, "G₀W₀'s_level_with_the_atoms_held_eV": 0.62, "r²SCAN+rVV10's_relaxation_energy_eV": 0.19, "change_in_a_larger_supercell_eV": 0.1}]}, "(0/−1)": {"r²SCAN+rVV10's_level_as_percent_of_HSE06's_gap": 89, "G₀W₀'s_level_above_its_valence_band_eV": 0.57, "as_percent_of_its_gap": 79, "steps": [{"from_charge": -1, "to_charge": 0, "G₀W₀'s_level_with_the_atoms_held_eV": 0.2, "r²SCAN+rVV10's_relaxation_energy_eV": 0.3, "change_in_a_larger_supercell_eV": 0.07}]}}}}, "HSE06": {"method": {"name": "HSE06 supercell at one k-point, with the atoms relaxed from where r²SCAN+rVV10 left them after a search in PBEsol, and corrected for its size, with r²SCAN+rVV10's changes of energy in a larger supercell of 100 atoms at four k-points", "program": "Our DFT code, after the semilocal runs in VASP 6.6.1, with our own scripts for the search, the relaxations and the size correction", "known_error": "As it's run here, 22 levels of single acceptors were 0.12 eV from measured ones on average, or 29% of their mean depth. It gave no value for 2 more, which may be the harder ones. For impurities of all sorts it missed our pass mark in Ge, since it lacked over a fifth of the levels and it often mistook the change from one guest to another: 30 levels were 24% of the gap off on average, and mostly too high. The tests of the method as it's run here weren't blind: the calculation, and our rules for which values count, were refined after results on those cases had been seen, though nothing was fitted to them."}, "values": {"host_band_gap_eV": 0.72, "stable_charges": [1, 0, -1], "transition_levels": [{"charges": "+1/0", "above_valence_band_eV": 0.46, "below_conduction_band_eV": 0.26}, {"charges": "0/-1", "above_valence_band_eV": 0.67, "below_conduction_band_eV": 0.05}]}}, "DD-RSH-CAM": {"method": {"name": "DD-RSH-CAM supercell at one k-point, with the atoms relaxed from where r²SCAN+rVV10 left them after a search in PBEsol, and corrected for its size, with r²SCAN+rVV10's changes of energy in a larger supercell of 100 atoms at four k-points", "program": "Our DFT code, after the semilocal runs in VASP 6.6.1, with our own scripts for the search, the relaxations and the size correction", "known_error": "As it's run here, 20 levels of single acceptors were 0.53 eV from measured ones on average, or 122% of their mean depth, and mostly too deep. We count that as a miss. It gave no value for 4 more, which may be the harder ones. For impurities of all sorts it missed our pass mark in Ge, since it lacked over a fifth of the levels and it often mistook the change from one guest to another: 30 levels were 23% of the gap off on average, and mostly too high. The tests of the method as it's run here weren't blind: the calculation, and our rules for which values count, were refined after results on those cases had been seen, though nothing was fitted to them."}, "values": {"host_band_gap_eV": 0.54, "stable_charges": [1, 0, -1], "transition_levels": [{"charges": "+1/0", "above_valence_band_eV": 0.34, "below_conduction_band_eV": 0.2}, {"charges": "0/-1", "above_valence_band_eV": 0.44, "below_conduction_band_eV": 0.09}]}}}, "agreement": "The functionals r²SCAN+rVV10, HSE06 and DD-RSH-CAM agree that this defect can turn positive (a donor level) or negative (an acceptor level), and that it is stable at a charge of +1, 0 and −1. A level counts here however deep it is, and needn't dope the crystal. Of the levels that can be compared, (+1/0) differs most: r²SCAN+rVV10, HSE06 and DD-RSH-CAM put it 50%, 64% and 63% of the way up their gaps, and differ by 14% of the gap. These results aren't independent: the hybrids start from r²SCAN+rVV10's structures and spins, or from each other's, and try no other charge, and r²SCAN+rVV10 takes HSE06's band edges.", "formation_energy_from_the_elements_in_mid_gap": {"about": "The guest comes from its element at 0 K, and any atom that it replaces returns to its own, so no compound limits their chemical potentials. The Fermi level is in the middle of HSE06's gap, and each method has its own lowest charge there. The elements have r²SCAN's structures and magnetic orders in each method, but for weak moments and moves worth under 0.05 eV, and any change that r²SCAN found in a larger supercell is added in each. Unless it's noted otherwise, the r²SCAN and rev-vdW-DF2 values are VASP's, shifted by our DFT code's difference from it on single points in r²SCAN. The HSE06 value comes from the same code and supercells as its levels, with no dispersion forces. The rev-vdW-DF2 value comes from single points in VASP on r²SCAN's structures and spins, at each charge within 0.5 eV of the lowest in r²SCAN. HSE06's and rev-vdW-DF2's formation energies haven't been checked against measurements.", "r²SCAN+rVV10": {"program": "VASP, shifted towards our DFT code", "charge": 1, "energy_eV": 2.36}, "HSE06": {"program": "our DFT code", "charge": 1, "energy_eV": 2.41, "by_charge_with_fermi_level_at_valence_band_top_eV": {"+1": 2.05, "0": 2.51, "−1": 3.18}}, "rev-vdW-DF2": {"program": "VASP, shifted towards our DFT code", "charge": 1, "energy_eV": 2.58}, "agreement": {"on_the_sign": "they agree", "spread_eV": 0.22, "spread_as_percent_of_the_mean_size": 9}}, "explaining_quantities": {"about": "These are for the first supercell, and the charges that came out stable, except those whose energy is only an estimate. Each functional relaxes from the last one's structure, and stops once it's predicted to gain under 8 meV more (16 in r²SCAN, after its first step), so distances may be a few hundredths of an Å off its own minimum, or still the last one's. One k-point can split bonds that should be equal, by as much as 6% for a soft centre in a narrow gap, and so a splitting of that size doesn't show a real distortion. A guest's move off its site may be false too. Orbitals are Kohn–Sham ones at the supercell's one k-point, which misses the band edges, and count from that functional's own valence-band top with no correction for the cell's charge, so they aren't transition levels. The nearest atoms needn't all be bonded.", "host_band_edges_on_r²SCAN+rVV10's_structure_with_the_mean_potentials_aligned": {"r²SCAN+rVV10": {"valence_band_top_eV": 0.0, "conduction_band_bottom_eV": 0.52}, "HSE06": {"valence_band_top_eV": -0.11, "conduction_band_bottom_eV": 0.61}}, "host_static_permittivity_in_r²SCAN_principal_values": [39.2, 105.8, 105.8], "r²SCAN+rVV10": {"moments_and_shares": "within VASP's atomic spheres", "nearest_atoms_of_the_replaced_atom_Å": {"Te": [2.81, 2.86, 2.86, 3.17, 3.18, 3.22]}, "by_charge": {"+1": {"nearest_atoms_Å": {"Te": [2.2, 2.2, 2.21], "Ge": [3.48, 3.54, 3.55]}, "guest_off_its_site_Å": 1.1, "largest_move_of_a_host_atom_Å": 0.29, "the_cell's_moment_μB": 0, "highest_filled_orbital": {"eV": -0.47, "percent_on_the_guest": 1}, "lowest_empty_orbital": {"eV": 0.43, "percent_on_the_guest": 23}}, "0": {"nearest_atoms_Å": {"Te": [2.24, 2.25, 2.26], "Ge": [3.65, 3.67, 3.68]}, "guest_off_its_site_Å": 0.87, "largest_move_of_a_host_atom_Å": 0.26, "the_cell's_moment_μB": 1, "moment_on_the_guest_μB": 0.29, "highest_filled_orbital": {"eV": 0.02, "percent_on_the_guest": 29}, "lowest_empty_orbital": {"eV": 0.72, "percent_on_the_guest": 9}}, "-1": {"nearest_atoms_Å": {"Te": [2.4, 2.4, 2.4, 3.37, 3.4, 3.56]}, "guest_off_its_site_Å": 0.46, "largest_move_of_a_host_atom_Å": 0.28, "the_cell's_moment_μB": 0, "highest_filled_orbital": {"eV": 0.03, "percent_on_the_guest": 26}, "lowest_empty_orbital": {"eV": 0.86, "percent_on_the_guest": 0}}}}, "HSE06": {"moments_and_shares": "Hirshfeld's and Voronoi's, in our DFT code", "nearest_atoms_of_the_replaced_atom_Å": {"Te": [2.8, 2.85, 2.85, 3.18, 3.18, 3.23]}, "by_charge": {"+1": {"nearest_atoms_Å": {"Te": [2.19, 2.2, 2.2], "Ge": [3.49, 3.54, 3.55]}, "guest_off_its_site_Å": 1.1, "largest_move_of_a_host_atom_Å": 0.29, "the_cell's_moment_μB": 0, "highest_filled_orbital": {"eV": -0.54, "percent_on_the_guest": 1}, "lowest_empty_orbital": {"eV": 0.7, "percent_on_the_guest": 23}}, "0": {"nearest_atoms_Å": {"Te": [2.25, 2.25, 2.25], "Ge": [3.67, 3.69, 3.69]}, "guest_off_its_site_Å": 0.85, "largest_move_of_a_host_atom_Å": 0.26, "the_cell's_moment_μB": 1, "moment_on_the_guest_μB": 0.43, "highest_filled_orbital": {"eV": 0.0, "percent_on_the_guest": 30}, "lowest_empty_orbital": {"eV": 0.96, "percent_on_the_guest": 12}}, "-1": {"nearest_atoms_Å": {"Te": [2.4, 2.4, 2.41, 3.36, 3.38, 3.53]}, "guest_off_its_site_Å": 0.45, "largest_move_of_a_host_atom_Å": 0.27, "the_cell's_moment_μB": 0, "highest_filled_orbital": {"eV": 0.0, "percent_on_the_guest": 26}, "lowest_empty_orbital": {"eV": 1.1, "percent_on_the_guest": 1}}}}, "DD-RSH-CAM": {"moments_and_shares": "Hirshfeld's and Voronoi's, in our DFT code", "nearest_atoms_of_the_replaced_atom_Å": {"Te": [2.82, 2.87, 2.87, 3.17, 3.17, 3.21]}, "by_charge": {"+1": {"nearest_atoms_Å": {"Te": [2.2, 2.2, 2.21], "Ge": [3.47, 3.53, 3.54]}, "guest_off_its_site_Å": 1.11, "largest_move_of_a_host_atom_Å": 0.29, "the_cell's_moment_μB": 0, "highest_filled_orbital": {"eV": -0.52, "percent_on_the_guest": 1}, "lowest_empty_orbital": {"eV": 0.48, "percent_on_the_guest": 23}}, "0": {"nearest_atoms_Å": {"Te": [2.26, 2.26, 2.26], "Ge": [3.66, 3.68, 3.68]}, "guest_off_its_site_Å": 0.86, "largest_move_of_a_host_atom_Å": 0.26, "the_cell's_moment_μB": 1, "moment_on_the_guest_μB": 0.39, "highest_filled_orbital": {"eV": -0.02, "percent_on_the_guest": 28}, "lowest_empty_orbital": {"eV": 0.69, "percent_on_the_guest": 14}}, "-1": {"nearest_atoms_Å": {"Te": [2.41, 2.41, 2.42, 3.36, 3.38, 3.54]}, "guest_off_its_site_Å": 0.46, "largest_move_of_a_host_atom_Å": 0.26, "the_cell's_moment_μB": 0, "highest_filled_orbital": {"eV": -0.08, "percent_on_the_guest": 24}, "lowest_empty_orbital": {"eV": 0.9, "percent_on_the_guest": 1}}}}}, "structure": {"host": {"relaxed_in": "r²SCAN+rVV10", "relaxed_by": "our DFT code", "cell": {"a": 4.171, "c": 10.808}, "sites": [["Ge", "3a", 0, 0, 0], ["Te", "3a", 0, 0, 0.4678]], "starting_structure": "a calculated one from the Materials Project"}, "defect_in_r²SCAN+rVV10": {"supercell_vectors_Å": [[0.0, 0.0, -10.808], [10.428, 6.021, -3.603], [0.0, -12.042, -3.603]], "the_16_nearest_atoms_from_the_guest_by_charge_Å": {"+1": [["Te", 1.9, -1.09, 0.22], ["Te", 0.0, 2.19, 0.24], ["Te", -1.9, -1.1, 0.26], ["Ge", 2.05, 1.18, 2.56], ["Ge", -2.15, 1.17, 2.56], ["Ge", -0.06, -2.46, 2.56], ["Te", 2.05, 1.18, -3.23], ["Te", -0.03, -0.02, 4.03], ["Te", -2.14, 1.2, -3.21], ["Te", -0.03, -2.46, -3.2], ["Ge", 1.94, -3.64, -1.19], ["Ge", -2.19, 3.51, -1.19], ["Ge", 2.17, 3.57, -1.24], ["Ge", 4.18, 0.1, -1.25], ["Ge", -2.05, -3.68, -1.21], ["Ge", -4.23, 0.06, -1.21]], "0": [["Te", 1.9, -1.09, 0.51], ["Te", 0.01, 2.19, 0.51], ["Te", -1.89, -1.09, 0.58], ["Ge", 2.07, 1.19, 2.76], ["Ge", -0.05, -2.42, 2.76], ["Ge", -2.13, 1.17, 2.76], ["Te", 0.0, -2.42, -2.96], ["Te", -2.1, 1.21, -2.96], ["Te", 2.07, 1.2, -3.0], ["Ge", 4.11, 0.05, -0.96], ["Ge", 2.1, 3.53, -0.97], ["Ge", -2.15, 3.54, -0.94], ["Ge", 1.99, -3.63, -0.94], ["Te", -0.01, -0.01, 4.25], ["Ge", -2.05, -3.63, -0.94], ["Ge", -4.17, 0.03, -0.95]], "-1": [["Te", -1.87, -1.09, 1.03], ["Te", 0.06, 2.2, 0.94], ["Te", 1.94, -1.07, 0.93], ["Te", -1.95, 1.21, -2.47], ["Te", 0.09, -2.32, -2.48], ["Te", 2.16, 1.23, -2.54], ["Ge", -2.04, 1.22, 3.13], ["Ge", 0.05, -2.39, 3.13], ["Ge", 2.13, 1.22, 3.12], ["Ge", -4.08, 0.04, -0.5], ["Ge", -1.99, -3.57, -0.5], ["Ge", -2.06, 3.59, -0.48], ["Ge", 2.12, 3.55, -0.49], ["Ge", 4.15, 0.05, -0.49], ["Ge", 2.09, -3.59, -0.48], ["Te", 0.08, 0.03, 4.63]]}}}, "notes": {"on all the methods": ["Charges from +1 to −1 were calculated, in a supercell of 50 atoms whose images lie 10.8 Å apart. There, at one mean-value k-point, away from Γ, VASP relaxed 58 defect structures with PBEsol, and then, with r²SCAN+rVV10, the best at each charge that the defect held. A relaxation stops, often at its first step in the second functional, once it is predicted to gain under 4 meV more in the first or 8 meV in the second (16 after its first step), and that gain is counted. One that runs out of steps may have up to 50 meV left. The size correction (after Kumagai and Oba) uses a static permittivity of 39 to 106 by axis. Of the structures in PBEsol, 36 began from random distortions, at charges of +1, 0 and −1, and one of these came to no usable end. Where PBEsol left other forms near the best there, the lowest few were relaxed in r²SCAN+rVV10 too. Last, four in PBEsol began from the best structure of a nearby charge. That stage found no clearly lower state that is counted. Since the first supercell's size can decide between close structures, one more of them, at a charge of −1, was relaxed in r²SCAN+rVV10 in a larger one too. No clearly lower state came of that.", "At a charge of +1 at least one starting structure didn't settle, or moved atoms too far out for this cell, and is left out.", "Only the nearest neighbours are listed, so longer bonds may be left out.", "Every value leaves out spin–orbit coupling, which in r²SCAN+rVV10 narrows the host's gap by 0.10 eV (20%).", "The host was relaxed with its symmetry kept. On a coarser k-mesh that both codes took, VASP's gap with the supercell's PAW files differs from our DFT code's in HSE06 by −0.020 eV (−2.7%), and in DD-RSH-CAM by +0.030 eV (+5.5%).", "DD-RSH-CAM's share of exact exchange comes from the electronic permittivity in r²SCAN, and wasn't made self-consistent. Fitted to the screening in the random-phase approximation on r²SCAN's bands, its inverse range is 1.21 Å⁻¹.", "The search can still miss a lower structure. In 91 settled defects of a random sample, twelve further random starting structures at each charge that they held lowered the least energy at some Fermi level by over 0.1 eV in 11, in r²SCAN's first supercell. The median of those falls was 0.4 eV (17% of the gap), and the largest 1.9 eV. Counting unstable charges too, 27 of 424 states fell by over 0.1 eV. This record's values include no such further random structures.", "To scale any error here, 0.1 eV is 14% of this crystal's gap in HSE06. The tests and other runs of ours that the methods' notes cite mostly used earlier builds of the programs."], "on r²SCAN+rVV10": ["Aligned by the mean electrostatic potential, HSE06's valence-band top lies 0.11 eV below r²SCAN+rVV10's, and its conduction-band bottom 0.09 eV above r²SCAN+rVV10's, whose gap is 0.52 eV with the supercell's settings. Unless it is said below, a deep level stays put while those edges move, so its depth changes by that edge's shift.", "With r²SCAN+rVV10, VASP also relaxed the states that are stable or nearly so in a larger supercell, of 100 atoms whose images lie 14.0 Å apart, and corrected them likewise. That changed their energies by −0.22 eV at +1, −0.12 eV at 0 and −0.05 eV at −1. In that cell they and the perfect crystal were last relaxed with four k-points in place of one, which by itself changed their energies by up to 0.06 eV. One k-point had distorted the perfect crystal there, by 0.05 Å (root mean square), which the four undid. The first supercell keeps such a distortion, of 0.03 Å in r²SCAN+rVV10, so its structures are less sure. The results include those changes, while the structures are the first cell's. Any other charge takes the change of the nearest one that was repeated. Counting from the valence-band top, the first cell alone gave (+1/0) at 0.27 eV; (0/−1) at 0.57 eV. A still larger cell might move the formation energy by up to as much again, either way.", "At a charge of −1, it has 5 Te at 2.40 to 3.40 Å, where Ge had 6 Te at 2.81 to 3.23 Å (of which 1 Te is now 3.56 Å away), and lies 0.5 Å off the site. At a charge of 0, with one unpaired electron and 56% of the atoms' spin on one B, it has 3 Te at 2.25 Å, where Ge had 6 Te at 2.81 to 3.23 Å (of which 3 Te are now 3.83 Å away), and lies 0.9 Å off the site. At a charge of +1, it has 3 Te at 2.20 Å, where Ge had 6 Te at 2.81 to 3.23 Å (of which 3 Te are now 4.00 to 4.04 Å away), and lies 1.1 Å off the site.", "The level (0/−1) lies inside r²SCAN's own conduction band, and would leave the gap if it moved with that edge to HSE06's. The level (0/−1) lies so near the conduction-band bottom that the charge −1 may not be stable.", "The chemical potentials rest on energies at 0 K in r²SCAN+rVV10, by our DFT code, of the elements, the host and any competing phases, each relaxed within its symmetry and searched for lower magnetic states in small cells. Those phases were picked from lists of known and predicted crystals by earlier calculations and learned potentials' estimates, so one may have been missed. Unmeasured cells that seem to be only the host with a little of the guest weren't counted."], "on HSE06": ["Our DFT code then relaxed the perfect cell and three of the defect's structures in HSE06, on the same lattice but without dispersion forces. The perfect cell's atoms moved by up to 0.01 Å, which gained 0.01 eV, and the defect's structures were given the same moves beforehand. The valence-band top and the gap of 0.72 eV are HSE06's by our DFT code for the crystal's own cell, whose atoms were relaxed likewise, but on a k-mesh and with its symmetry kept. That hardly changed the gap.", "At each structure's end our DFT code searched for a lower electronic state, with the net spin free. The atoms were held in that search, so it can miss a state that is lower only once they have moved. For the states that count it found none more than 0.03 eV lower.", "With r²SCAN+rVV10, VASP also relaxed the states that are stable or nearly so in a larger supercell, of 100 atoms whose images lie 14.0 Å apart, and corrected them likewise. That changed their energies by −0.22 eV at +1, −0.12 eV at 0 and −0.05 eV at −1. In that cell they and the perfect crystal were last relaxed with four k-points in place of one, which by itself changed their energies by up to 0.06 eV. One k-point had distorted the perfect crystal there, by 0.05 Å (root mean square), which the four undid. The first supercell keeps such a distortion, of 0.03 Å in r²SCAN+rVV10, so its structures are less sure. HSE06 wasn't run in that cell, and its energies at those charges are given the same changes. Any other charge takes the change of the nearest one that was repeated.", "As the Fermi level rises through the gap, the defect's charge goes from +1 to 0, then −1. (+1/0) lies 0.46 eV above the valence-band top and 0.26 eV below the conduction-band bottom. (0/−1) lies 0.67 eV above the valence-band top and 0.05 eV below the conduction-band bottom.", "Counting from the valence-band top, the study from r²SCAN+rVV10's energies, in the same gap, has (+1/0) at 0.36 eV; (0/−1) at 0.64 eV.", "At a charge of −1, it has 5 Te at 2.40 to 3.38 Å, where Ge had 6 Te at 2.81 to 3.24 Å (of which 1 Te is now 3.53 Å away), and lies 0.4 Å off the site. At a charge of 0, with one unpaired electron and 43% of the atoms' spin on one B, it has 3 Te at 2.25 Å, where Ge had 6 Te at 2.81 to 3.24 Å (of which 3 Te are now 3.83 Å away), and lies 0.8 Å off the site. At a charge of +1, it has 3 Te at 2.20 Å, where Ge had 6 Te at 2.81 to 3.24 Å (of which 3 Te are now 4.04 to 4.08 Å away), and lies 1.1 Å off the site.", "The defect's own relaxation in HSE06 gained 0.01 eV at +1, 0.01 eV at 0 and 0.01 eV at −1.", "The charge 0 is stable by only 0.11 eV, which is within this method's error, so it may not be stable at all. The level (0/−1) lies so near the conduction-band bottom that the charge −1 may not be stable."], "on DD-RSH-CAM": ["Our DFT code then relaxed the perfect cell and three of the defect's structures in DD-RSH-CAM, on the same lattice but without dispersion forces. The perfect cell's atoms moved by up to 0.01 Å, which gained 0.01 eV, and the defect's structures were given the same moves beforehand. The valence-band top and the gap of 0.54 eV are DD-RSH-CAM's by our DFT code for the crystal's own cell, whose atoms were relaxed likewise, but on a k-mesh and with its symmetry kept. That narrowed the gap by 0.01 eV. DD-RSH-CAM's share of exact exchange falls from 100% at short range to 3% at long range, which is the inverse of the crystal's electronic permittivity, and is half way between at 0.4 Å.", "At each structure's end our DFT code searched for a lower electronic state, with the net spin free. The atoms were held in that search, so it can miss a state that is lower only once they have moved. For the states that count it found none more than 0.03 eV lower.", "With r²SCAN+rVV10, VASP also relaxed the states that are stable or nearly so in a larger supercell, of 100 atoms whose images lie 14.0 Å apart, and corrected them likewise. That changed their energies by −0.22 eV at +1, −0.12 eV at 0 and −0.05 eV at −1. In that cell they and the perfect crystal were last relaxed with four k-points in place of one, which by itself changed their energies by up to 0.06 eV. One k-point had distorted the perfect crystal there, by 0.05 Å (root mean square), which the four undid. The first supercell keeps such a distortion, of 0.03 Å in r²SCAN+rVV10, so its structures are less sure. DD-RSH-CAM wasn't run in that cell, and its energies at those charges are given the same changes. Any other charge takes the change of the nearest one that was repeated.", "As the Fermi level rises through the gap, the defect's charge goes from +1 to 0, then −1. (+1/0) lies 0.34 eV above the valence-band top and 0.20 eV below the conduction-band bottom. (0/−1) lies 0.44 eV above the valence-band top and 0.09 eV below the conduction-band bottom.", "Counting from the valence-band top, the study from r²SCAN+rVV10's energies, in HSE06's gap of 0.7 eV, has (+1/0) at 0.36 eV; (0/−1) at 0.64 eV. That puts (+1/0) 0.36 eV and (0/−1) 0.08 eV below HSE06's conduction-band bottom.", "At a charge of −1, it has 5 Te at 2.41 to 3.38 Å, where Ge had 6 Te at 2.82 to 3.22 Å (of which 1 Te is now 3.54 Å away), and lies 0.5 Å off the site. At a charge of 0, with one unpaired electron and 39% of the atoms' spin on one B, it has 3 Te at 2.26 Å, where Ge had 6 Te at 2.82 to 3.22 Å (of which 3 Te are now 3.81 Å away), and lies 0.9 Å off the site. At a charge of +1, it has 3 Te at 2.20 Å, where Ge had 6 Te at 2.82 to 3.22 Å (of which 3 Te are now 4.02 to 4.06 Å away), and lies 1.1 Å off the site.", "The defect's own relaxation in DD-RSH-CAM gained 0.01 eV at +1, 0.01 eV at 0 and 0.01 eV at −1.", "The charge 0 is stable by only 0.05 eV, which is within this method's error, so it may not be stable at all. The level (0/−1) lies so near the conduction-band bottom that the charge −1 may not be stable."]}, "run_times": ["HSE06 single point, with a search for lower states, in our DFT code (50 atoms): 12 s on one H200.", "HSE06 relaxation, with a search for lower states, in our DFT code, 4 runs (50 atoms): 11 to 15 s each on one H200.", "HSE06 band edges of the host in our DFT code (2 atoms): 6 s on 16 vCPUs (AMD EPYC).", "HSE06 relaxation of the host's own cell in our DFT code (2 atoms): 12 s on 8 vCPUs (AMD EPYC).", "HSE06 band edges of the host in our DFT code (2 atoms): 37 s on 8 vCPUs (Intel Xeon).", "DD-RSH-CAM single point, with a search for lower states, in our DFT code (50 atoms): 15 s on one H200.", "DD-RSH-CAM relaxation, with a search for lower states, in our DFT code, 4 runs (50 atoms): 17 to 19 s each on one H200.", "DD-RSH-CAM band edges of the host in our DFT code (2 atoms): 9 s on 16 vCPUs (AMD EPYC).", "DD-RSH-CAM relaxation of the host's own cell in our DFT code (2 atoms): 9 s on 8 vCPUs (AMD EPYC).", "DD-RSH-CAM band edges of the host in our DFT code (2 atoms): 42 s on 8 vCPUs (Intel Xeon).", "HSE06 single point of a reference in our DFT code, 2 runs (2 to 12 atoms): 16 to 18 s each on 8 vCPUs (AMD EPYC).", "r²SCAN+rVV10 single point, with a search for lower states, in our DFT code, 4 runs (50 atoms): 41 to 63 s each on 8 vCPUs (AMD EPYC).", "r²SCAN+rVV10 single point of a reference in our DFT code, 2 runs (2 to 12 atoms): 3 to 5 s each on 8 vCPUs (AMD EPYC, Intel Xeon).", "G₀W₀ of the host in our DFT code (2 atoms): 43 s on 16 vCPUs (Intel Xeon).", "G₀W₀ of a doped supercell in our DFT code, 2 runs (50 atoms): 168 to 192 s each on 16 vCPUs (Intel Xeon)."]}